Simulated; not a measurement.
{"material": "amorphous La₀.₅Sm₀.₅O₁.₀₉N₀.₂₇ on Si", "family": "amorphous insulators on silicon, germanium and other cubic channels", "design": {"channel": "Si", "host": "La", "guest": "Sm", "share": 0.5, "nitrogen": 0.2}, "what": "one periodic stack of amorphous La₀.₅Sm₀.₅O₁.₀₉N₀.₂₇ and Si(001), with two interfaces", "formula": "La22Sm22N14O61Si88", "method": "A stack is periodic, with two abrupt interfaces on Si(001), and has no native oxide, interlayer, hydrogen or fixed charge. The insulator has just enough extra anions to take the electrons of the faces' cut bonds. The insulator was melted and quenched between the faces by the learned potential PET-MAD, with every mass set to 25 u, under restraints that keep the channel whole, its back bonds free of anions, the anions apart and the film unpolarised. Then r²SCAN relaxed it for up to about eight steps at one k-point, with the channel's inner planes held, and lined up the two sides by the potentials at their atoms. The insulator's edges are medians over 6 cells of the glass alone, which PET-MAD quenched and r²SCAN relaxed. They are from PBE0 with 1/ε∞ of exact exchange, in one snapshot of PET-MAD's zero-point and 300 K vibrations. The channel's edges are HSE06's at r²SCAN's lattice, with the valence edge raised as spin–orbit coupling raises r²SCAN's. The code is our DFT code, but for the channel's lattice and spin–orbit shift and the glass's ε∞, which are VASP's.", "check_against_measurements": {"summary": "This method failed its check, against internal photoemission from one group on 12 channels and photoemission from seven groups on silicon. Between channels, a change in the insulator's conduction edge over the channel's valence edge was 0.68 eV off (root mean square), where 0.5 was allowed and predicting no change gives 0.70. A change of insulator was 0.69 eV off for electrons, against 0.64, and 0.87 for holes, against 0.92. Without silica, both were about twice as far off as predicting no change. Against internal photoemission, the conduction edges of insulators other than silica lay 0.5 eV too low on silicon, on average, and 0.5 eV too high on germanium. Barriers for holes were 0.7 eV too high on average, and Al₂O₃'s and HfO₂'s on silicon 0.9 to 2.3 eV too high. Nine of the alloy channels weren't compared, SiGe among them. The channel's gap, which the barrier for electrons subtracts, is unchecked, as are the density, the permittivity and the bonds.", "properties": {}}, "known_limit": "Where our DFT code holds a lanthanide's 4f shell in the core, it uses pslibrary's PAW files with an added f projector. That projector was set by agreement with VASP, so a repeat in VASP isn't wholly independent.", "caveats": ["The potential feels no long-range field, and it sets where the ions near the interface end up, and so the interface's dipole. Melting eight pairs again in r²SCAN moved their mean barriers by up to 0.7 eV, and the standard errors leave that out.", "A stack has a gap if r²SCAN gives it over 0.3 eV at its one k-point. The others are averaged in, and the mean is unsound if they are the majority.", "The learned potential treated Sm as Y. DFT has Sm with its 4f shell in the core, so the edges leave out any 4f levels.", "By our own rule, a cell is partly crystallised if its cations' strongest Bragg peak is over half a perfect crystal's. Glassy ones have 0.15 to 0.4 of it, and some lie between.", "The hybrid's gaps of these glasses can miss those of real films by about 2 eV either way. Silica's is 9.9 eV against a measured 8.9 (Afanas'ev and Stesmans, 2000)."], "against_photoemission": "This very pair wasn't compared. In the check's AlLaO₃ on Si, the insulator's conduction edge over the channel's valence edge is within 0.1 eV of one group's measured value, and the barrier for holes is 0.36 eV above what follows from that group's gap of the insulator. In the check's LaLuO₃ on Si, the insulator's conduction edge over the channel's valence edge is 0.12 eV below one group's measured value, and the barrier for holes is 0.21 eV above what follows from that group's gap of the insulator. In the check's LaScO₃ on Si, the insulator's conduction edge over the channel's valence edge is 0.18 eV below one group's measured value, and the barrier for holes is within 0.1 eV of what follows from that group's gap of the insulator. Nitrogen moves the valence edge, and this design may miss by another amount.", "this_stack": {"electron_barrier_ev": 0.97, "hole_barrier_ev": 1.318, "r2scan_gap_at_one_k_point_ev": 0.374}, "mean_of_all_stacks": {"electron_barrier_ev": 1.211, "hole_barrier_ev": 1.074, "percent_with_a_gap": 90.0}, "partly_crystallised": false, "strongest_bragg_peak_of_the_cations": 0.398, "mean_atom_of_the_channel_faces": {"bonds_to_insulator_anions": 1.938, "bonds_to_insulator_cations": 0.0, "bonds_along_the_face": 0.0, "share_with_under_four_bonds": 0.125}, "largest_force_left_ev_angstrom": 0.446, "quench_ps": 13.8, "structure_from_learned_potential": {"lattice_angstrom": [[10.88, 0.0, 0.0], [0.0, 10.88, 0.0], [0.0, 0.0, 32.438]], "sites_fractional": [["Si", 0.0288, 0.0355, 0.4251], ["Si", 0.2337, 0.2448, 0.4131], ["Si", 0.0291, 0.5381, 0.4222], ["Si", 0.2506, 0.7295, 0.4216], ["Si", 0.5036, 0.0302, 0.4206], ["Si", 0.7287, 0.2251, 0.424], ["Si", 0.5255, 0.5124, 0.4188], ["Si", 0.7292, 0.7379, 0.4212], ["Si", 0.1152, 0.3846, 0.3772], ["Si", 0.3728, 0.1304, 0.3742], ["Si", 0.1298, 0.8781, 0.3838], ["Si", 0.38, 0.6194, 0.3768], ["Si", 0.6298, 0.3677, 0.3794], ["Si", 0.8785, 0.1269, 0.3811], ["Si", 0.6186, 0.8807, 0.3805], ["Si", 0.8821, 0.6394, 0.3802], ["Si", 0.9958, 0.2519, 0.3361], ["Si", 0.2493, 0.9961, 0.3363], ["Si", 0.0052, 0.759, 0.3371], ["Si", 0.2499, 0.5002, 0.3353], ["Si", 0.5026, 0.2535, 0.3347], ["Si", 0.751, 0.0008, 0.3378], ["Si", 0.5009, 0.7523, 0.3362], ["Si", 0.7562, 0.5017, 0.3383], ["Si", 0.125, 0.125, 0.2935], ["Si", 0.375, 0.375, 0.2935], ["Si", 0.125, 0.625, 0.2935], ["Si", 0.375, 0.875, 0.2935], ["Si", 0.625, 0.125, 0.2935], ["Si", 0.875, 0.375, 0.2935], ["Si", 0.625, 0.625, 0.2935], ["Si", 0.875, 0.875, 0.2935], ["Si", 0.0, 0.0, 0.2515], ["Si", 0.25, 0.25, 0.2515], ["Si", 0.0, 0.5, 0.2515], ["Si", 0.25, 0.75, 0.2515], ["Si", 0.5, 0.0, 0.2515], ["Si", 0.75, 0.25, 0.2515], ["Si", 0.5, 0.5, 0.2515], ["Si", 0.75, 0.75, 0.2515], ["Si", 0.125, 0.375, 0.2096], ["Si", 0.375, 0.125, 0.2096], ["Si", 0.125, 0.875, 0.2096], ["Si", 0.375, 0.625, 0.2096], ["Si", 0.625, 0.375, 0.2096], ["Si", 0.875, 0.125, 0.2096], ["Si", 0.625, 0.875, 0.2096], ["Si", 0.875, 0.625, 0.2096], ["Si", 0.0, 0.25, 0.1677], ["Si", 0.25, 0.0, 0.1677], ["Si", 0.0, 0.75, 0.1677], ["Si", 0.25, 0.5, 0.1677], ["Si", 0.5, 0.25, 0.1677], ["Si", 0.75, 0.0, 0.1677], ["Si", 0.5, 0.75, 0.1677], ["Si", 0.75, 0.5, 0.1677], ["Si", 0.125, 0.125, 0.1258], ["Si", 0.375, 0.375, 0.1258], ["Si", 0.125, 0.625, 0.1258], ["Si", 0.375, 0.875, 0.1258], ["Si", 0.625, 0.125, 0.1258], ["Si", 0.875, 0.375, 0.1258], ["Si", 0.625, 0.625, 0.1258], ["Si", 0.875, 0.875, 0.1258], ["Si", 0.0007, 0.9961, 0.0847], ["Si", 0.2429, 0.2553, 0.0829], ["Si", 0.0025, 0.4945, 0.0796], ["Si", 0.247, 0.7482, 0.0844], ["Si", 0.5007, 0.0018, 0.0843], ["Si", 0.7558, 0.2476, 0.082], ["Si", 0.502, 0.5022, 0.0845], ["Si", 0.746, 0.7479, 0.083], ["Si", 0.1191, 0.3591, 0.0326], ["Si", 0.3736, 0.1295, 0.0448], ["Si", 0.1152, 0.8637, 0.0425], ["Si", 0.3753, 0.627, 0.0431], ["Si", 0.6254, 0.3766, 0.0425], ["Si", 0.8843, 0.1165, 0.0402], ["Si", 0.6189, 0.8748, 0.0408], ["Si", 0.8672, 0.6203, 0.0404], ["Si", 0.0329, 0.1672, 0.9856], ["Si", 0.2446, 0.9974, 0.007], ["Si", 0.9686, 0.7605, 0.9961], ["Si", 0.281, 0.4749, 0.001], ["Si", 0.4878, 0.2643, 0.0018], ["Si", 0.765, 0.9778, 0.9999], ["Si", 0.4571, 0.7915, 0.9994], ["Si", 0.7475, 0.4922, 0.9955], ["La", 0.5318, 0.413, 0.666], ["O", 0.3397, 0.7883, 0.5951], ["Sm", 0.8212, 0.1651, 0.6108], ["Sm", 0.2832, 0.48, 0.4931], ["O", 0.0169, 0.5023, 0.7386], ["O", 0.3087, 0.6102, 0.7831], ["La", 0.6323, 0.02, 0.5136], ["La", 0.1558, 0.8049, 0.6289], ["La", 0.8454, 0.4877, 0.61], ["O", 0.7673, 0.9954, 0.5729], ["O", 0.6809, 0.579, 0.9602], ["O", 0.1669, 0.8499, 0.8938], ["O", 0.4376, 0.0096, 0.4653], ["N", 0.2642, 0.9449, 0.6713], ["Sm", 0.8502, 0.6376, 0.5126], ["N", 0.0026, 0.0848, 0.8521], ["Sm", 0.153, 0.2108, 0.5846], ["O", 0.4009, 0.3515, 0.7221], ["O", 0.9683, 0.0064, 0.4694], ["O", 0.5489, 0.373, 0.91], ["O", 0.1575, 0.6128, 0.4388], ["O", 0.8625, 0.4396, 0.5391], ["O", 0.2657, 0.5691, 0.9618], ["O", 0.7538, 0.7839, 0.4696], ["O", 0.9106, 0.6985, 0.7922], ["O", 0.6916, 0.9743, 0.814], ["Sm", 0.4736, 0.6587, 0.8241], ["N", 0.6555, 0.6007, 0.5372], ["La", 0.6398, 0.7086, 0.7035], ["O", 0.6258, 0.1156, 0.4355], ["O", 0.8616, 0.6612, 0.6555], ["Sm", 0.8162, 0.8201, 0.6118], ["O", 0.4151, 0.0891, 0.8833], ["Sm", 0.499, 0.6458, 0.583], ["O", 0.8278, 0.1365, 0.6777], ["Sm", 0.2612, 0.4663, 0.8377], ["La", 0.1168, 0.1506, 0.7894], ["O", 0.6562, 0.6474, 0.8658], ["La", 0.0653, 0.8137, 0.8254], ["O", 0.1082, 0.6063, 0.8483], ["Sm", 0.7441, 0.7823, 0.8197], ["O", 0.9708, 0.5031, 0.4667], ["O", 0.7139, 0.4469, 0.7], ["La", 0.9901, 0.96, 0.5389], ["N", 0.3924, 0.3787, 0.9816], ["La", 0.3768, 0.8873, 0.9036], ["O", 0.7811, 0.3866, 0.8007], ["O", 0.6195, 0.6785, 0.7762], ["O", 0.4942, 0.4468, 0.824], ["La", 0.3172, 0.1627, 0.6935], ["N", 0.1069, 0.3498, 0.8149], ["O", 0.5172, 0.8851, 0.707], ["La", 0.6649, 0.0528, 0.7153], ["La", 0.9627, 0.7008, 0.7191], ["La", 0.6445, 0.3877, 0.5247], ["N", 0.5334, 0.1309, 0.6566], ["La", 0.3027, 0.8496, 0.7331], ["O", 0.518, 0.8526, 0.5323], ["Sm", 0.8253, 0.6578, 0.9123], ["O", 0.7652, 0.2443, 0.8763], ["O", 0.9098, 0.1442, 0.7601], ["N", 0.193, 0.3223, 0.5289], ["O", 0.1073, 0.1987, 0.7121], ["O", 0.6172, 0.1861, 0.7734], ["La", 0.0125, 0.2948, 0.8869], ["La", 0.9188, 0.3216, 0.7099], ["La", 0.9919, 0.0101, 0.7013], ["O", 0.3025, 0.2508, 0.6272], ["O", 0.4888, 0.453, 0.5981], ["Sm", 0.1587, 0.6499, 0.9129], ["O", 0.2314, 0.3613, 0.8953], ["Sm", 0.4851, 0.2407, 0.5976], ["O", 0.8032, 0.8736, 0.7125], ["O", 0.491, 0.7523, 0.9525], ["O", 0.1363, 0.1445, 0.4369], ["Sm", 0.5425, 0.6877, 0.4885], ["O", 0.3063, 0.3077, 0.4513], ["N", 0.1556, 0.0728, 0.9718], ["O", 0.1675, 0.6952, 0.6923], ["O", 0.7693, 0.2738, 0.4698], ["O", 0.4324, 0.8558, 0.8354], ["N", 0.9463, 0.168, 0.9424], ["Sm", 0.322, 0.8457, 0.5284], ["O", 0.6137, 0.7627, 0.6283], ["Sm", 0.3849, 0.259, 0.9189], ["O", 0.8876, 0.8182, 0.8726], ["Sm", 0.4742, 0.5514, 0.9366], ["O", 0.3711, 0.6283, 0.5281], ["La", 0.467, 0.9283, 0.6361], ["O", 0.3209, 0.7745, 0.4625], ["N", 0.9971, 0.696, 0.9506], ["Sm", 0.9591, 0.4985, 0.8084], ["Sm", 0.9958, 0.9739, 0.9116], ["O", 0.7022, 0.0359, 0.9598], ["N", 0.5075, 0.1828, 0.5334], ["O", 0.8719, 0.8787, 0.983], ["O", 0.9644, 0.172, 0.5602], ["La", 0.9799, 0.305, 0.5007], ["La", 0.2555, 0.5162, 0.7241], ["O", 0.0891, 0.8792, 0.7562], ["Sm", 0.6842, 0.4288, 0.8613], ["N", 0.6305, 0.6214, 0.4291], ["La", 0.5936, 0.3955, 0.764], ["O", 0.8193, 0.3847, 0.9712], ["O", 0.4783, 0.4832, 0.4673], ["O", 0.8771, 0.4949, 0.8765], ["O", 0.9787, 0.9369, 0.632], ["N", 0.2094, 0.0229, 0.5458], ["O", 0.6962, 0.316, 0.597], ["O", 0.9495, 0.3297, 0.6355], ["N", 0.9376, 0.7483, 0.5614], ["O", 0.3618, 0.6244, 0.8837], ["La", 0.483, 0.0543, 0.8145], ["O", 0.3216, 0.0535, 0.7655], ["Sm", 0.3216, 0.1576, 0.5021], ["Sm", 0.7327, 0.2254, 0.9422], ["Sm", 0.8034, 0.1429, 0.8169], ["O", 0.3497, 0.899, 0.986], ["O", 0.4532, 0.59, 0.6931]]}, "structure_after_r2scan": {"lattice_angstrom": [[10.88, 0.0, 0.0], [0.0, 10.88, 0.0], [0.0, 0.0, 32.438]], "sites_fractional": [["Si", 0.0279, 0.0337, 0.4215], ["Si", 0.2313, 0.2466, 0.4105], ["Si", 0.0304, 0.5315, 0.4187], ["Si", 0.2515, 0.7262, 0.4195], ["Si", 0.5023, 0.026, 0.4173], ["Si", 0.7259, 0.2227, 0.4226], ["Si", 0.5243, 0.5128, 0.42], ["Si", 0.7257, 0.7384, 0.4213], ["Si", 0.1154, 0.3836, 0.3736], ["Si", 0.3727, 0.1322, 0.3729], ["Si", 0.1316, 0.8766, 0.3828], ["Si", 0.3826, 0.618, 0.3763], ["Si", 0.6276, 0.3685, 0.3797], ["Si", 0.8766, 0.1263, 0.3796], ["Si", 0.6179, 0.8779, 0.379], ["Si", 0.8797, 0.6388, 0.3806], ["Si", 0.9945, 0.2495, 0.3346], ["Si", 0.2494, 0.9968, 0.3355], ["Si", 0.0048, 0.7567, 0.3368], ["Si", 0.252, 0.5017, 0.3341], ["Si", 0.5039, 0.2545, 0.3342], ["Si", 0.7495, 0.9994, 0.3368], ["Si", 0.5009, 0.7506, 0.3352], ["Si", 0.7547, 0.5014, 0.3384], ["Si", 0.125, 0.125, 0.2935], ["Si", 0.375, 0.375, 0.2935], ["Si", 0.125, 0.625, 0.2935], ["Si", 0.375, 0.875, 0.2935], ["Si", 0.625, 0.125, 0.2935], ["Si", 0.875, 0.375, 0.2935], ["Si", 0.625, 0.625, 0.2935], ["Si", 0.875, 0.875, 0.2935], ["Si", 0.0, 0.0, 0.2515], ["Si", 0.25, 0.25, 0.2515], ["Si", 0.0, 0.5, 0.2515], ["Si", 0.25, 0.75, 0.2515], ["Si", 0.5, 0.0, 0.2515], ["Si", 0.75, 0.25, 0.2515], ["Si", 0.5, 0.5, 0.2515], ["Si", 0.75, 0.75, 0.2515], ["Si", 0.125, 0.375, 0.2096], ["Si", 0.375, 0.125, 0.2096], ["Si", 0.125, 0.875, 0.2096], ["Si", 0.375, 0.625, 0.2096], ["Si", 0.625, 0.375, 0.2096], ["Si", 0.875, 0.125, 0.2096], ["Si", 0.625, 0.875, 0.2096], ["Si", 0.875, 0.625, 0.2096], ["Si", 0.0, 0.25, 0.1677], ["Si", 0.25, 0.0, 0.1677], ["Si", 0.0, 0.75, 0.1677], ["Si", 0.25, 0.5, 0.1677], ["Si", 0.5, 0.25, 0.1677], ["Si", 0.75, 0.0, 0.1677], ["Si", 0.5, 0.75, 0.1677], ["Si", 0.75, 0.5, 0.1677], ["Si", 0.125, 0.125, 0.1258], ["Si", 0.375, 0.375, 0.1258], ["Si", 0.125, 0.625, 0.1258], ["Si", 0.375, 0.875, 0.1258], ["Si", 0.625, 0.125, 0.1258], ["Si", 0.875, 0.375, 0.1258], ["Si", 0.625, 0.625, 0.1258], ["Si", 0.875, 0.875, 0.1258], ["Si", 0.0002, 0.9971, 0.0846], ["Si", 0.2413, 0.2574, 0.0829], ["Si", 0.0015, 0.4941, 0.0798], ["Si", 0.2471, 0.7496, 0.0841], ["Si", 0.5035, 0.9989, 0.0857], ["Si", 0.7595, 0.2449, 0.083], ["Si", 0.5003, 0.5056, 0.0846], ["Si", 0.746, 0.7477, 0.0832], ["Si", 0.1155, 0.3599, 0.0319], ["Si", 0.3721, 0.121, 0.0473], ["Si", 0.1159, 0.8675, 0.0418], ["Si", 0.3744, 0.6298, 0.0422], ["Si", 0.6363, 0.3818, 0.0449], ["Si", 0.8866, 0.1179, 0.0393], ["Si", 0.6186, 0.8739, 0.0415], ["Si", 0.8715, 0.626, 0.0401], ["Si", 0.0398, 0.1726, 0.9856], ["Si", 0.2473, 0.9983, 0.0058], ["Si", 0.9694, 0.7687, 0.995], ["Si", 0.2746, 0.4786, 0.003], ["Si", 0.4705, 0.2849, 0.0175], ["Si", 0.7614, 0.9798, 0.0016], ["Si", 0.4588, 0.7931, 0.9991], ["Si", 0.7528, 0.4984, 0.9963], ["La", 0.5788, 0.3668, 0.6572], ["O", 0.3392, 0.784, 0.5984], ["Sm", 0.8068, 0.1466, 0.6106], ["Sm", 0.2714, 0.4797, 0.4942], ["O", 0.0165, 0.4919, 0.7339], ["O", 0.3273, 0.5976, 0.7685], ["La", 0.6258, 0.0207, 0.5102], ["La", 0.1549, 0.8247, 0.6261], ["La", 0.8884, 0.4762, 0.605], ["O", 0.76, 0.982, 0.5676], ["O", 0.6765, 0.5751, 0.9612], ["O", 0.1704, 0.8396, 0.8895], ["O", 0.4345, 0.9995, 0.4611], ["N", 0.2624, 0.9544, 0.6704], ["Sm", 0.8571, 0.6288, 0.5079], ["N", 0.0033, 0.0727, 0.8505], ["Sm", 0.1201, 0.2017, 0.5911], ["O", 0.4257, 0.3521, 0.7167], ["O", 0.9716, 0.0112, 0.467], ["O", 0.5491, 0.3495, 0.916], ["O", 0.1538, 0.613, 0.4334], ["O", 0.8718, 0.4322, 0.5354], ["O", 0.2603, 0.5609, 0.961], ["O", 0.751, 0.7893, 0.469], ["O", 0.9131, 0.6944, 0.7874], ["O", 0.6883, 0.9695, 0.801], ["Sm", 0.4687, 0.6516, 0.819], ["N", 0.6634, 0.6001, 0.5424], ["La", 0.6458, 0.6908, 0.6967], ["O", 0.6242, 0.1112, 0.4319], ["O", 0.8617, 0.6476, 0.6529], ["Sm", 0.8131, 0.8062, 0.6062], ["O", 0.4056, 0.0792, 0.8834], ["Sm", 0.4911, 0.6269, 0.5923], ["O", 0.8112, 0.1293, 0.6796], ["Sm", 0.264, 0.4496, 0.8301], ["La", 0.1156, 0.1329, 0.7889], ["O", 0.6536, 0.6412, 0.8636], ["La", 0.0599, 0.8131, 0.8229], ["O", 0.1211, 0.6024, 0.8384], ["Sm", 0.74, 0.7747, 0.814], ["O", 0.989, 0.487, 0.4645], ["O", 0.7255, 0.434, 0.702], ["La", 0.9817, 0.9557, 0.5359], ["N", 0.3876, 0.376, 0.9864], ["La", 0.3793, 0.8688, 0.9005], ["O", 0.7814, 0.3705, 0.8026], ["O", 0.6231, 0.6498, 0.7704], ["O", 0.4928, 0.4343, 0.8251], ["La", 0.3169, 0.1673, 0.6953], ["N", 0.1027, 0.332, 0.8145], ["O", 0.5186, 0.8748, 0.7052], ["La", 0.6715, 0.0289, 0.7232], ["La", 0.9728, 0.6876, 0.7156], ["La", 0.6455, 0.382, 0.5314], ["N", 0.5207, 0.1409, 0.6464], ["La", 0.3014, 0.8503, 0.7303], ["O", 0.5093, 0.8613, 0.5333], ["Sm", 0.8201, 0.6615, 0.9127], ["O", 0.7772, 0.2426, 0.879], ["O", 0.9066, 0.1298, 0.758], ["N", 0.1917, 0.3099, 0.5336], ["O", 0.1067, 0.1838, 0.7131], ["O", 0.6101, 0.1845, 0.7722], ["La", 0.0113, 0.2887, 0.8854], ["La", 0.9243, 0.3104, 0.7086], ["La", 0.987, 0.0033, 0.6994], ["O", 0.2632, 0.2742, 0.6363], ["O", 0.4961, 0.418, 0.5883], ["Sm", 0.152, 0.6315, 0.9083], ["O", 0.2334, 0.366, 0.8946], ["Sm", 0.4158, 0.2348, 0.5905], ["O", 0.8062, 0.8589, 0.7112], ["O", 0.4955, 0.7519, 0.9525], ["O", 0.1352, 0.1427, 0.4328], ["Sm", 0.5429, 0.6858, 0.4928], ["O", 0.2929, 0.3101, 0.4506], ["N", 0.1681, 0.0867, 0.9713], ["O", 0.1735, 0.6976, 0.6864], ["O", 0.7663, 0.2663, 0.4688], ["O", 0.4473, 0.8542, 0.8322], ["N", 0.9524, 0.1666, 0.9425], ["Sm", 0.3121, 0.8351, 0.5299], ["O", 0.6166, 0.7681, 0.6279], ["Sm", 0.3639, 0.241, 0.9239], ["O", 0.8822, 0.8158, 0.8683], ["Sm", 0.4705, 0.5446, 0.9372], ["O", 0.368, 0.6208, 0.533], ["La", 0.4726, 0.9303, 0.6341], ["O", 0.3154, 0.7583, 0.4631], ["N", 0.001, 0.7153, 0.948], ["Sm", 0.9596, 0.4912, 0.8051], ["Sm", 0.0006, 0.9642, 0.9129], ["O", 0.6886, 0.0405, 0.9633], ["N", 0.5004, 0.1822, 0.5286], ["O", 0.8665, 0.8824, 0.9825], ["O", 0.9422, 0.1669, 0.5544], ["La", 0.9779, 0.2869, 0.4963], ["La", 0.2917, 0.5159, 0.705], ["O", 0.0909, 0.8806, 0.7539], ["Sm", 0.6799, 0.4229, 0.8629], ["N", 0.6317, 0.6193, 0.4302], ["La", 0.5967, 0.3964, 0.7624], ["O", 0.8339, 0.3966, 0.9729], ["O", 0.4719, 0.4842, 0.4673], ["O", 0.8891, 0.4984, 0.8774], ["O", 0.9658, 0.956, 0.626], ["N", 0.1983, 0.0151, 0.5501], ["O", 0.7283, 0.337, 0.6014], ["O", 0.9675, 0.2999, 0.6337], ["N", 0.9532, 0.7378, 0.5571], ["O", 0.364, 0.6326, 0.8834], ["La", 0.4792, 0.0573, 0.8146], ["O", 0.3239, 0.0497, 0.7659], ["Sm", 0.3088, 0.1475, 0.499], ["Sm", 0.7392, 0.2304, 0.9455], ["Sm", 0.8036, 0.1414, 0.8167], ["O", 0.352, 0.9007, 0.985], ["O", 0.4744, 0.5715, 0.6676]]}, "definitions": "The barrier for holes is the channel's valence edge less the insulator's, and that for electrons is the insulator's conduction edge less the channel's. By our own rule, the glass's valence edge passes over one filled level for every 20 anions, which in oxides usually puts it 0.2 to 0.7 eV under the highest, and with nitrogen can put it further. Its conduction edge passes over up to as many empty levels that are spread over fewer than ten atoms.", "run_times": ["r²SCAN and HSE06 on the channel's crystal in our DFT code (8 atoms): 26 s on 16 vCPUs (Intel Xeon).", "melt, quench and vibrations of the glass with PET-MAD, 6 runs (90 atoms): 851 to 1,238 s each on 4 vCPUs (AMD EPYC, Intel Xeon).", "r²SCAN relaxation of the glass in our DFT code, 6 runs (90 atoms): 146 to 1,116 s each on 16 vCPUs (AMD EPYC, Intel Xeon).", "levels of the glass in our DFT code, once with HSE06 and twice with dielectric-dependent PBE0, 6 runs (90 atoms): 323 to 559 s each on 16 vCPUs (AMD EPYC).", "melt and quench of the insulator on the channel with PET-MAD, 10 runs (207 atoms): 811 to 1,069 s each on 16 vCPUs (AMD EPYC, Intel Xeon).", "r²SCAN relaxation of the stack in our DFT code, 10 runs (207 atoms): 183 to 457 s each on 16 vCPUs (AMD EPYC, Intel Xeon)."]}